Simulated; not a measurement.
{"material": "Pnnm Zr₂Se(110) on Pm-3m Ni₃Ge(110)", "family": "joints between two conductors", "design": {"substrate": "Ni3Ge", "film": "Zr2Se", "fit": 1}, "method": "One abrupt interface between two stoichiometric slabs in vacuum, at 0 K, with the film strained to the substrate. Indices are on the axes of each space group's standard setting. Each crystal was relaxed beforehand in r²SCAN+rVV10 in VASP. The learned potential PET-MAD ranked its faces and endings, and with D3 chose the arrangement, and but for magnetic metals and some other magnets set the film's thinning and inner displacements and each slab's far face, which DFT holds as they are. r²SCAN+rVV10 in our DFT code (PAW, 480 eV, dipole correction) relaxed up to 6 Å on each side of the interface, and the same atoms of each slab alone, for up to three pairs of endings. The values are those of the pair with the highest work of separation less the cost of its two cuts, which is the potential's less what the bare slabs gain in DFT.", "check_against_measurements": {"summary": "The works were compared with published values for 30 pairs. The 6 pairs of solid elements, whose values rest on estimated surface energies, were 0.27 J/m² off (root mean square), but the 24 of a metal on a carbide, nitride or boride, mostly measured as liquid drops and then raised by 28% (the median by which the solid metals' calculated surface energies exceed their liquids' measured surface tensions), were 1.3 J/m² too high on average, and their differences hardly beat predicting none (1.15 against 1.26 J/m²). The work functions of 41 faces, nearly all of elements, were 0.31 eV off, and 0.11 eV too low on average. Works between other compounds, and the distance, are unchecked. About a fifth of the library was added after this comparison: most of its magnets, ordered alloys and semimetals, every crystal of over 24 atoms, and those with Pr, Nd or a noble gas.", "properties": {"work of separation": {"bar": "missed, with an error in a change of 1.18 J/m², against a bar of 0.45 and 1.44 for predicting no change", "least_change_taken_as_resolved": "1.45 J/m²"}, "contact potential": {"bar": "missed, with an error in a change of 0.41 eV, against a bar of 0.30 and 0.82 for predicting no change", "least_change_taken_as_resolved": "0.45 eV"}}}, "warnings": ["Only those faces of Zr₂Se that have small cells were tried, so it may have one of lower energy.", "Nothing tests how far the two crystals would react in time, or whether this interface could be grown. Other faces, endings or oxygen contents can give very different values."], "substrate": {"formula": "Ni3Ge", "space_group": "Pm-3m", "lattice_lengths_A": [3.523, 3.523, 3.523], "face": "(110)", "cells_in_the_ending": 1, "outer_planes_before_relaxing": "Ni₂, NiGe at 1.2 Å, Ni₂ at 2.5 Å", "on_the_relaxed_bare_face": "each element's outermost atom lies at a depth of 0.0 Å for Ni and 1.0 Å for Ge", "bare_work_function_eV": 4.39}, "film": {"formula": "Zr2Se", "space_group": "Pnnm", "lattice_lengths_A": [12.661, 15.819, 3.618], "face": "(110)", "cells_in_the_ending": 1, "outer_planes_before_relaxing": "Zr₂, Zr at 0.5 Å, Zr at 1.0 Å, Se at 1.3 Å", "on_the_relaxed_bare_face": "each element's outermost atom lies at a depth of 0.0 Å for Zr and 1.1 Å for Se", "note": "The lattice lengths are the unstrained crystal's, and the bare levels the strained film's.", "bare_work_function_eV": 3.6}, "fit": "1 cell of Zr₂Se(110) on 4 of Ni₃Ge(110), with [001] along [001], in 70.2 Å² and 152 atoms; the film is strained by −1.6% and −2.6% in the plane and +2.4% along its normal", "values": {"work_of_separation_J_per_m2": 4.32, "shortest_distance_across_A": 2.41, "contact_potential_eV": -0.79}, "standard_errors": {}, "definitions": {"work_of_separation_J_per_m2": "The energy to part the interface into two relaxed slabs, with the film still strained.", "shortest_distance_across_A": "The shortest distance between an atom of the substrate and one of the film.", "contact_potential_eV": "The film's work function less the substrate's, on the bare faces that join."}, "search": ["the learned potential PET-MAD, with D3's dispersion, relaxed 48 placings of 6 pairs of endings, and has a work of separation of 4.43 J/m² for this one", "Ni₃Ge ends, before relaxing and in one cell of its face, in Ni₂, NiGe at 1.2 Å, Ni₂ at 2.5 Å", "Zr₂Se ends, before relaxing and in one cell of its face, in Zr₂, Zr at 0.5 Å, Zr at 1.0 Å, Se at 1.3 Å"], "other_endings": ["in the same DFT with Zr₂Se ending in Zr, Zr at 0.5 Å, Zr at 1.0 Å, Se at 1.3 Å (the cut goes through a plane of Zr₂, and leaves it partly filled, with Zr), which ranks 0.47 J/m² behind: contact potential −1.17 eV and work of separation 3.88 J/m², with a bare work function of 3.22 eV for Zr₂Se and Se–Ni nearest across (its joined cell's furthest atom, of Zr, moved 0.38 Å)", "in the same DFT with Zr₂Se ending in Zr, Zr at 0.5 Å, Se at 0.8 Å, Zr₂Se₂ at 1.2 Å, which ranks 0.54 J/m² behind: contact potential −1.00 eV and work of separation 3.77 J/m², with a bare work function of 3.39 eV for Zr₂Se and Se–Ni nearest across (its joined cell's furthest atom, of Zr, moved 1.92 Å; less sure, for a rearranged joined cell)"], "bonding": "shortest distance across 2.41 Å (Se–Ni, the film's atom first); contacts within 1.17 times their covalent radii and 0.7 Å of both atoms' shortest: Se–Ni 2.8 per nm² at 2.41–2.71 Å, Zr–Ni 29.9 per nm² at 2.45–3.23 Å, Zr–Ge 2.8 per nm² at 2.78–3.10 Å", "structure": {"cell_A": [[3.523, 0.0, 0.0], [0.0, 19.93, 0.0], [0.0, 0.0, 44.8]], "symbols": "Ni Ge Ni Ni Ni Ge Ni Ni Ni Ge Ni Ni Ni Ge Ni Ni Ni Ge Ni Ni Ni Ge Ni Ni Ni Ge Ni Ni Ni Ge Ni Ni Ni Ge Ni Ni Ni Ge Ni Ni Ni Ge Ni Ni Ni Ge Ni Ni Ni Ge Ni Ni Ni Ge Ni Ni Ni Ge Ni Ni Ni Ge Ni Ni Ni Ge Ni Ni Ni Ge Ni Ni Ni Ge Ni Ni Ni Ge Ni Ni Zr Zr Se Zr Se Se Zr Zr Se Zr Se Zr Zr Zr Zr Se Zr Zr Se Zr Zr Zr Zr Se Zr Se Zr Zr Se Se Zr Se Zr Zr Zr Zr Zr Zr Se Zr Se Se Zr Zr Se Zr Se Zr Zr Zr Zr Se Zr Zr Se Zr Zr Zr Zr Se Zr Se Zr Zr Se Se Zr Se Zr Zr Zr Zr", "substrate_atoms": 80, "positions_from_the_learned_potential_A": [[0.0, 0.0, 6.57], [0.0, 2.49, 6.56], [1.76, 3.73, 7.68], [1.76, 1.26, 7.68], [0.0, 2.49, 8.98], [0.0, 0.0, 8.97], [1.76, 1.24, 10.2], [1.76, 3.74, 10.2], [0.0, 0.0, 11.45], [0.0, 2.49, 11.45], [1.76, 3.71, 12.67], [1.76, 1.23, 12.69], [3.52, 2.46, 13.95], [0.0, 19.91, 13.96], [1.76, 1.22, 15.19], [1.76, 3.73, 15.14], [0.0, 19.89, 16.46], [0.0, 2.42, 16.48], [1.76, 3.64, 17.58], [1.77, 1.16, 17.66], [0.0, 4.99, 6.57], [0.0, 7.48, 6.56], [1.76, 8.71, 7.68], [1.76, 6.24, 7.68], [0.0, 7.48, 8.98], [0.0, 4.98, 8.97], [1.76, 6.23, 10.2], [1.76, 8.72, 10.2], [0.0, 4.98, 11.45], [0.0, 7.47, 11.45], [1.76, 8.72, 12.64], [1.76, 6.22, 12.67], [3.52, 7.47, 13.88], [0.0, 4.95, 13.89], [1.76, 6.21, 15.14], [1.76, 8.76, 15.06], [3.52, 4.97, 16.37], [0.0, 7.48, 16.26], [1.76, 8.85, 17.42], [1.76, 6.31, 17.65], [0.0, 9.97, 6.57], [0.0, 12.46, 6.56], [1.76, 13.69, 7.68], [1.76, 11.22, 7.68], [0.0, 12.46, 8.98], [0.0, 9.97, 8.97], [1.76, 11.21, 10.2], [1.76, 13.7, 10.2], [0.0, 9.96, 11.45], [0.0, 12.46, 11.45], [1.76, 13.7, 12.66], [1.76, 11.22, 12.68], [3.52, 12.48, 13.94], [3.52, 10.0, 13.91], [1.76, 11.28, 15.16], [1.76, 13.75, 15.1], [3.52, 10.04, 16.36], [3.52, 12.41, 16.52], [1.76, 13.67, 17.48], [1.76, 11.21, 17.71], [0.0, 14.95, 6.57], [0.0, 17.44, 6.56], [1.76, 18.68, 7.68], [1.76, 16.21, 7.68], [0.0, 17.44, 8.98], [0.0, 14.95, 8.97], [1.76, 16.19, 10.2], [1.76, 18.69, 10.2], [0.0, 14.95, 11.45], [0.0, 17.44, 11.45], [1.76, 18.68, 12.71], [1.76, 16.2, 12.69], [3.52, 17.44, 13.98], [0.0, 14.97, 13.91], [1.76, 16.22, 15.2], [1.76, 18.66, 15.24], [3.52, 14.97, 16.4], [0.0, 17.45, 16.59], [1.76, 18.64, 17.76], [1.76, 16.11, 17.71], [0.0, 2.86, 38.24], [0.01, 15.83, 37.64], [1.77, 17.9, 37.64], [1.77, 0.7, 37.26], [0.01, 5.42, 37.48], [1.77, 13.79, 37.29], [1.77, 7.38, 37.0], [1.77, 11.14, 36.73], [0.01, 9.19, 36.08], [0.01, 18.61, 35.64], [0.01, 1.98, 35.65], [1.77, 4.13, 35.72], [1.77, 16.0, 35.29], [0.01, 13.48, 35.15], [0.01, 6.54, 34.72], [1.77, 11.65, 34.15], [1.77, 8.99, 33.91], [1.77, 0.96, 33.87], [1.77, 18.2, 33.58], [0.01, 3.39, 33.11], [0.01, 16.34, 32.65], [1.77, 13.81, 32.42], [1.77, 5.78, 32.15], [0.0, 7.89, 32.15], [0.01, 11.26, 32.12], [0.01, 0.79, 31.77], [1.77, 18.79, 30.93], [1.77, 2.5, 30.57], [1.77, 16.0, 30.55], [0.01, 4.55, 30.5], [1.77, 9.18, 30.52], [1.77, 11.97, 30.12], [0.01, 14.05, 29.77], [0.0, 6.99, 29.3], [0.01, 17.24, 28.85], [0.0, 0.46, 28.83], [0.01, 10.71, 28.37], [0.01, 3.65, 27.91], [1.77, 5.73, 27.56], [1.77, 8.52, 27.15], [0.01, 13.15, 27.18], [1.77, 1.71, 27.13], [1.77, 15.2, 27.12], [1.77, 18.84, 26.75], [0.01, 16.9, 25.92], [0.0, 6.44, 25.56], [0.01, 9.81, 25.53], [1.77, 11.92, 25.53], [1.77, 3.89, 25.25], [0.01, 1.36, 25.02], [0.01, 14.31, 24.57], [1.77, 19.41, 24.08], [1.77, 16.73, 23.75], [1.77, 8.74, 23.77], [1.77, 6.04, 23.55], [0.01, 11.17, 23.02], [0.0, 4.15, 22.67], [1.77, 1.6, 22.34], [1.77, 13.57, 22.07], [0.01, 15.7, 21.91], [0.01, 19.04, 21.97], [0.0, 8.6, 21.69], [1.76, 6.59, 20.96], [1.77, 10.27, 20.34], [1.77, 3.71, 20.63], [0.01, 12.28, 20.43], [1.77, 16.98, 20.19], [1.77, 19.68, 19.91], [0.01, 1.83, 19.51], [0.0, 14.6, 19.09], [0.01, 4.95, 18.97], [0.0, 8.09, 18.96]], "relaxed_positions_A": [[0.0, 0.0, 6.57], [0.0, 2.49, 6.56], [1.76, 3.73, 7.68], [1.76, 1.26, 7.68], [0.0, 2.49, 8.98], [0.0, 0.0, 8.97], [1.76, 1.24, 10.2], [1.76, 3.74, 10.2], [0.0, 0.0, 11.45], [0.0, 2.49, 11.45], [1.76, 3.71, 12.67], [1.76, 1.23, 12.7], [3.52, 2.47, 13.96], [0.0, 19.9, 13.98], [1.76, 1.24, 15.2], [1.76, 3.73, 15.14], [0.0, 19.89, 16.46], [0.0, 2.4, 16.5], [1.76, 3.65, 17.57], [1.76, 1.15, 17.69], [0.0, 4.99, 6.57], [0.0, 7.48, 6.56], [1.76, 8.71, 7.68], [1.76, 6.24, 7.68], [0.0, 7.48, 8.98], [0.0, 4.98, 8.97], [1.76, 6.23, 10.2], [1.76, 8.72, 10.2], [0.0, 4.98, 11.45], [0.0, 7.47, 11.45], [1.76, 8.72, 12.65], [1.76, 6.21, 12.68], [3.52, 7.47, 13.88], [0.0, 4.95, 13.89], [1.76, 6.22, 15.15], [1.76, 8.75, 15.07], [3.52, 4.96, 16.39], [0.0, 7.46, 16.27], [1.76, 8.84, 17.43], [1.76, 6.29, 17.68], [0.0, 9.97, 6.57], [0.0, 12.46, 6.56], [1.76, 13.69, 7.68], [1.76, 11.22, 7.68], [0.0, 12.46, 8.98], [0.0, 9.97, 8.97], [1.76, 11.21, 10.2], [1.76, 13.7, 10.2], [0.0, 9.96, 11.45], [0.0, 12.46, 11.45], [1.76, 13.71, 12.66], [1.76, 11.22, 12.68], [3.52, 12.48, 13.94], [3.52, 10.01, 13.92], [1.76, 11.27, 15.16], [1.76, 13.73, 15.11], [3.52, 10.03, 16.4], [3.52, 12.41, 16.54], [1.76, 13.67, 17.51], [1.76, 11.19, 17.72], [0.0, 14.95, 6.57], [0.0, 17.44, 6.56], [1.76, 18.68, 7.68], [1.76, 16.21, 7.68], [0.0, 17.44, 8.98], [0.0, 14.95, 8.97], [1.76, 16.19, 10.2], [1.76, 18.69, 10.2], [0.0, 14.95, 11.45], [0.0, 17.44, 11.45], [1.76, 18.68, 12.72], [1.76, 16.2, 12.7], [3.52, 17.44, 13.99], [0.0, 14.97, 13.93], [1.76, 16.21, 15.22], [1.76, 18.65, 15.27], [3.52, 14.95, 16.43], [0.0, 17.45, 16.65], [1.76, 18.62, 17.79], [1.76, 16.11, 17.72], [-0.0, 2.86, 38.33], [0.0, 15.84, 37.73], [1.77, 17.91, 37.72], [1.76, 0.7, 37.35], [0.0, 5.43, 37.56], [1.77, 13.8, 37.38], [1.76, 7.39, 37.09], [1.76, 11.15, 36.82], [0.0, 9.2, 36.16], [0.0, 18.62, 35.73], [0.0, 1.99, 35.73], [1.76, 4.13, 35.81], [1.77, 16.01, 35.38], [0.0, 13.49, 35.23], [0.0, 6.55, 34.81], [1.76, 11.65, 34.24], [1.76, 9.0, 34.0], [1.76, 0.96, 33.95], [1.77, 18.21, 33.66], [0.0, 3.4, 33.2], [0.0, 16.35, 32.74], [1.76, 13.82, 32.51], [1.76, 5.79, 32.24], [0.0, 7.9, 32.24], [0.0, 11.27, 32.21], [0.0, 0.8, 31.86], [1.76, 18.8, 31.02], [1.76, 2.51, 30.65], [1.76, 16.0, 30.64], [0.0, 4.56, 30.59], [1.76, 9.19, 30.61], [1.76, 11.98, 30.21], [0.0, 14.06, 29.85], [0.0, 7.0, 29.39], [0.0, 17.25, 28.94], [0.0, 0.47, 28.92], [0.0, 10.72, 28.46], [0.0, 3.66, 28.0], [1.76, 5.74, 27.65], [1.76, 8.53, 27.24], [0.0, 13.16, 27.27], [1.76, 1.72, 27.21], [1.76, 15.21, 27.21], [1.76, 18.85, 26.84], [0.0, 16.91, 26.0], [0.0, 6.45, 25.65], [0.0, 9.82, 25.62], [1.77, 11.93, 25.62], [1.76, 3.9, 25.34], [0.0, 1.37, 25.11], [0.0, 14.32, 24.66], [1.76, 19.44, 24.16], [1.76, 16.76, 23.87], [1.76, 8.74, 23.84], [1.76, 6.04, 23.6], [0.0, 11.18, 23.11], [0.0, 4.16, 22.71], [1.76, 1.6, 22.39], [1.76, 13.64, 22.16], [0.0, 15.77, 22.01], [0.0, 18.98, 22.04], [0.0, 8.64, 21.73], [1.76, 6.6, 20.97], [1.76, 10.31, 20.31], [1.76, 3.7, 20.67], [0.0, 12.32, 20.56], [1.76, 16.93, 20.22], [1.76, 19.63, 19.98], [0.0, 1.8, 19.54], [0.0, 14.57, 19.11], [0.0, 4.93, 18.98], [0.0, 8.12, 18.98]], "largest_force_eV_per_A": 0.026}, "run_times": ["structure search with the learned potential PET-MAD and D3 (152 atoms): 345 s on 16 vCPUs (AMD EPYC).", "r²SCAN+rVV10 relaxation of a slab in our DFT code, 7 runs (72 to 152 atoms): 150 to 2,617 s each on 16 vCPUs (Intel Xeon).", "r²SCAN+rVV10 single point of a slab in our DFT code, 3 runs (152 atoms): 254 to 458 s each on 60 vCPUs (AMD EPYC, Intel Xeon).", "r²SCAN+rVV10 single point of a slab in our DFT code, 4 runs (72 to 80 atoms): 164 to 219 s each on 16 vCPUs (Intel Xeon)."]}